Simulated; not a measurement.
{"formula": "TlMnCl3", "space_group": "Pm-3m", "property": "relaxed structure and ground state", "method": {"name": "rev-vdW-DF2", "program": "VASP 6.6.1", "in_general": "The crystal is relaxed with density functional theory in VASP, a plane-wave PAW code, using rev-vdW-DF2, a nonlocal van der Waals functional, with spin. DFT starts from a learned potential's guess (PET-MAD or PET-OMat) where that lies near the starting structure, and from the starting structure too where the guess goes far. A few collinear magnetic orders are tried wherever a moment survives, and the relaxation keeps the starting symmetry unless such an order lowers it. All this is at 0 K, for perfectly ordered crystals, without zero-point energy, spin–orbit coupling or a Hubbard U. VASP gives the energies, forces and stresses, and our own optimiser moves the atoms and the cell, with the stress corrected for the finite cutoff.", "caveats": ["Spin–orbit coupling, which is left out, may narrow this gap. In our tests on 202 insulators with thallium, pooled over methods from PBE and r²SCAN to hybrids and G₀W₀, it took 0.15 eV off the gap in the median, and up to 1.0.", "This functional's exchange is a GGA's, which makes a magnetic insulator's gap far too narrow, or closes it. In our test rev-vdW-DF2 gave NiCl₂ 1.0 eV, where HSE06 gave 4.2."]}, "notes": ["This functional's exchange is a GGA's, which makes a magnetic insulator's gap far too narrow, or closes it. In our test rev-vdW-DF2 gave NiCl₂ 1.0 eV, where HSE06 gave 4.2."], "values": {"volume_Å3_per_atom": 24.55, "density_g_per_cm3": 4.95, "formation_energy_eV_per_atom": -1.21, "band_gap_eV": 2.35, "least_direct_gap_eV": 2.35, "magnetic_order": "antiferromagnetic", "net_spin_moment_μB_per_formula_unit": 0.0, "largest_atomic_spin_moment_μB": 4.2}, "structure": {"cell": {"a": 4.97}, "sites": [["Tl", "1a", 0, 0, 0], ["Mn", "1b", 0.5, 0.5, 0.5], ["Cl", "3c", 0, 0.5, 0.5]], "relaxed_in": "rev-vdW-DF2", "starting_structure": "a calculated one from the Materials Project", "before_relaxation": {"space_group": "Pm-3m", "cell": {"a": 5.069}, "sites": [["Tl", "1a", 0, 0, 0], ["Mn", "1b", 0.5, 0.5, 0.5], ["Cl", "3c", 0, 0.5, 0.5]]}}, "notes_on_the_results": {"notes": ["Relaxed TlMnCl₃: space group Pm-3m, 5 atoms in the primitive cell, 24.55 Å³ per atom, 4.95 g/cm³", "Neighbours: Tl has 12 Cl at 3.51 Å [TlCl₁₂ cuboctahedron]. Mn has 6 Cl at 2.48 Å [MnCl₆ octahedron]. Cl has 2 Mn at 2.48 Å (180° apart) and 4 Tl at 3.51 Å.", "Formation energy: −1.210 eV per atom, from hcp Tl (space group P6_3/mmc), antiferromagnetic γ-Mn (space group I4/mmm, not its usual form) and Cl₂ molecules.", "Magnetism: antiferromagnetic, with no net moment. Spins are opposed in all of the Mn–Mn pairs at 4.97 Å and in none at 7.03 Å. The spins form alternating (111) layers, 2.9 Å apart. The pairs that Cl bridges at over 140° are Mn–Cl–Mn at 4.97 Å (180°), all opposed. The moments within atomic spheres, whose radii are about 0.4 of each atom's shortest bond and so grow with it, are Mn ±4.20 μB.", "This is the lowest state found from four collinear starts. On the structure relaxed from parallel spins, rougher runs with fewer k-points give the states these energies in meV per Mn, by the share of Mn–Mn pairs that are opposed: this order (all at 5.00 Å), −123; 2/3 at 5.00 Å, −91; 1/3 at 5.00 Å, −49; parallel, 0. With each relaxed and with the full k-points, this state lies 129 meV per Mn below parallel spins.", "Band gap (rev-vdW-DF2): 2.35 eV, direct. That is in the zone of the magnetic cell, which is twice as large as the crystal's primitive cell and folds its bands. Spin–orbit coupling, which is left out, may narrow this gap. In our tests on 202 insulators with thallium, pooled over methods from PBE and r²SCAN to hybrids and G₀W₀, it took 0.15 eV off the gap in the median, and up to 1.0."]}, "run_times": {"this_calculation": ["The learned potential PET-OMat, first guess at the structure, which DFT may not use (5 atoms): 7 s on 4 vCPUs (AMD EPYC).", "VASP, rev-vdW-DF2 single point, 5 runs (spin-polarised, light settings): from 19 s (5 atoms, 54 k-points) to 47 s (10 atoms, 16 k-points) on 16 vCPUs, summing to 2.6 min.", "The learned potential PET-OMat, finite-difference Hessian to precondition DFT's relaxation, 5 runs: from 8 s (5 atoms) to 10 s (10 atoms) on 4 vCPUs (AMD EPYC), summing to 45 s.", "VASP, rev-vdW-DF2 relaxation, 5 runs (spin-polarised): from 81 s (5 atoms, 5×5×5 k-mesh, 3 steps) to 3.6 min (10 atoms, 5×5×5 k-mesh, 3 steps) on 16 vCPUs, summing to 9.8 min.", "VASP, rev-vdW-DF2 single point with band energies (10 atoms, 5×5×5 k-mesh, bands at 24 k-points, spin-polarised): 3.1 min on 16 vCPUs (Intel Xeon).", "Together these used 4.2 vCPU-hours."]}}